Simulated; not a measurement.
{"title": "Electromigration barriers: the Ti adatom on TiSi2(111)", "crystal": {"formula": "TiSi2", "structure": "C54", "space group": "Fddd (70)", "r²SCAN conventional cell's edges in Å, and its angles": [4.779, 8.228, 8.522, 90.0, 90.0, 90.0]}, "face": "A bare cut whose top atoms have shifted to the lowest form that was found within its own cell. The learned potentials PET-MAD and PET-OMat searched each of this plane's 6 cuts for such forms, and DFT relaxed their lowest few. Such a form can have a whole layer shifted, or atoms exchanged. Another cut was the lowest before that search, but in deeper slabs this form lies 0.05 J/m² (about 3% of the plane's surface energy) under it in r²SCAN. The lower one is richer in Si, so their order is that for a stoichiometric bulk's chemical potentials at 300 °C, and can reverse in a bulk that is short of Si. There was no search for a wider reconstruction. It has Si outermost. Of the 5 densest lattice planes that were compared, this had the lowest r²SCAN surface energy, as the mean of an ideal cut's two sides. Those cuts are all between whole layers. A face with only part of its top layer wasn't among them, and can be lower.", "method": "Plane-wave PAW DFT, in a periodic slab of 120 atoms, 8.6 Å thick, with its lowest layers held, about 15 Å of vacuum and a dipole correction, at the perfect crystal's lattice at 0 K, with no spin–orbit coupling or zero-point energy. The learned potential PET-MAD proposed the starting structures, and gives none of the values. Structures and vibrations are r²SCAN's, without spin, with 0.25 eV of Gaussian smearing and k-points about 0.23 Å⁻¹ apart. Energies are single points on an interpolated mesh that is twice as fine, extrapolated from 0.15 eV of smearing to none, each with a search for lower electronic and magnetic states at 0.41 Å⁻¹. PBEsol and RPBE take those structures, scaled to their own volumes of the crystal. The smooth cutoff's middle is 360 eV in r²SCAN and 360 eV in the others. In our usual cell, of 90 sites, the defect came too near its own image, so the whole search was repeated in this wider one. The runs below include every cell's, and our tests of size began from the usual cells. The chemical potentials come from a bulk cell of 96 sites. The vibrations of the saddle of hop 6, the saddle of hop 14, the saddle of hop 15, the saddle of hop 16, the saddle of hop 19, the saddle of hop 20, the saddle of hop 23, the saddle of hop 26, the saddle of hop 27, the saddle of hop 30 and the saddle of hop 31 were run separately, in 95 minutes on an H100, and aren't among its listed runs.", "lab_check": "This method missed its lab check. The main method differed from 11 measured barriers of a metal's own adatom, on faces of Al, Cu, Ir, Rh and W, by 22% on average (9 too high), and gave no value for 1 more. Our limit for passing is 20%. Vacancies, formation energies and compounds' faces are unchecked.", "our_tests": "In r²SCAN, on pure metals, larger slabs moved 47 defects' easiest barriers on average by 5% of their mean size (0.29 eV at most, and 8 by over 10%), their formation energies by 10% (0.22 eV, and 22), and 39 activation energies by 4% (0.28 eV, and 7). Denser k-points moved barriers and activation energies by under 1% on average, and δD's prefactor by up to twofold. Compounds' faces weren't tested so. A search can miss a lower form or route. ", "about": "As this defect travels it carries 1 Ti atom with it. A migration barrier is the highest saddle of the lowest route found on which the defect advances without end, over the lowest form that has the same atoms, which needn't lie on that route. How much it carries depends on its number too, so the activation energy adds its formation energy, with atoms taken from or given to the bulk. That is an effective energy at 300 °C, with the chemical potentials that the bulk's single defects set at the exact composition. δD is its number per area in equilibrium, with its vibrations' entropy, times its diffusion coefficient and an atom's volume, on a terrace with no steps or thermal expansion. Neither δD nor the activation energy is given where it forms for under 0.15 eV in this slab, since a face with so cheap a defect wouldn't stay in this form. Rates are from classical harmonic transition-state theory, with the forms in equilibrium with each other, and are poor for barriers under about 0.15 eV. All methods use r²SCAN's vibrations of all the free atoms, in which any mode under 1.0 THz counts as that, but for a saddle's unstable one. Diffusion is that of a walk on the listed hops. A hop with no prefactor of its own takes that of r²SCAN's limiting one, and a form with no vibrations of its own takes the entropy of r²SCAN's lowest. The walk's count of parallel paths can be threefold off. The temperatures stand for a working chip, an accelerated test and the hottest step in making its wiring, at zero pressure. The current's force isn't calculated here. Lengths are in Å, volumes in Å³, charges in e and moments in μB. Bader charges are rough, and are left out where the program found their basins unstable.", "search": {"about": "The potential tried the extra atom's hops, alone and in exchange with a neighbour. The defect could have at most two further misplaced atoms or empty sites, within about 5 Å, and no deeper than 1.6 Å. That width left out its displaced neighbours. A second search, from another seed, went on from the first. It sought no saddle over 7 eV. r²SCAN screened the likely hops by single points, and refined the lowest routes by climbing-image elastic bands.", "on the potential": {"forms": 53, "elastic bands": 2468}, "in r²SCAN": {"single points": 80, "relaxations": 26, "elastic bands": 43}}, "supercell": [[-1.1573, 14.2064, 0.0], [-13.072, 4.7355, 0.0], [0.0, 0.0, 24.0]], "top layers of the clean face, in r²SCAN": {"Si": {"mean Bader charge": -0.22}}, "forms, with energies over each method's lowest": [{"form": 1, "energy, eV": {"r²SCAN": 0.0, "PBEsol": 0.0, "RPBE": 0.0}, "in r²SCAN": {"parts": [{"part": "Ti adatom", "height over the top": 0.06, "straight beneath": "no atom", "neighbours": {"Si": "1 at 2.39, 1 at 2.46, 1 at 2.53, 1 at 2.57, 1 at 2.59", "Ti": "1 at 2.93"}, "Bader charge": 1.19}], "structure": {"elements, in order": "Si32Ti16Si56Ti17", "positions": [[-8.228, 13.3697, 6.5], [-8.2946, 10.8668, 6.7788], [-10.6733, 12.7838, 7.7083], [-8.2493, 9.6498, 9.2886], [-5.8707, 3.8988, 6.5], [-7.0946, 15.6023, 6.7788], [-8.316, 3.3129, 7.7083], [-7.0493, 14.3853, 9.2886], [-4.6707, 8.6343, 6.5], [-4.7373, 6.1314, 6.7788], [-7.116, 8.0484, 7.7083], [-4.692, 4.9144, 9.2886], [-3.4707, 13.3697, 6.5], [-3.5373, 10.8668, 6.7788], [-5.916, 12.7838, 7.7083], [-3.492, 9.6498, 9.2886], [-1.1133, 3.8988, 6.5], [-1.1799, 1.3959, 6.7788], [-3.5586, 3.3129, 7.7083], [-2.292, 14.3853, 9.2886], [-12.9854, 13.3697, 6.5], [-13.052, 10.8668, 6.7788], [-2.3586, 8.0484, 7.7083], [-13.0067, 9.6498, 9.2886], [-10.628, 3.8988, 6.5], [-11.852, 15.6023, 6.7788], [-1.1586, 12.7838, 7.7083], [-11.8067, 14.3853, 9.2886], [-9.428, 8.6343, 6.5], [-9.4946, 6.1314, 6.7788], [-11.8733, 8.0484, 7.7083], [-9.4493, 4.9144, 9.2886], [-10.6507, 10.2583, 8.0337], [-8.272, 12.1753, 8.9632], [-9.4507, 14.9938, 8.0337], [-5.9147, 2.7044, 8.9632], [-7.0934, 5.5229, 8.0337], [-4.7147, 7.4399, 8.9632], [-5.8934, 10.2583, 8.0337], [-3.5147, 12.1753, 8.9632], [-4.6934, 14.9938, 8.0337], [-1.1573, 2.7044, 8.9632], [-2.336, 5.5229, 8.0337], [-13.0294, 12.1753, 8.9632], [-1.136, 10.2583, 8.0337], [-11.8294, 16.9108, 8.9632], [-11.8507, 5.5229, 8.0337], [-9.472, 7.4399, 8.9632], [-10.6312, 11.5911, 10.2068], [-9.4842, 13.8346, 10.4835], [-8.3027, 10.9872, 11.4597], [-9.4404, 12.6337, 12.9053], [-7.9091, 9.8183, 14.0095], [-4.7291, 11.476, 15.0784], [-4.8295, 2.6166, 14.3151], [-9.4309, 16.3336, 10.1868], [-7.1343, 4.3693, 10.4789], [-7.1337, 15.7283, 11.4248], [-7.075, 3.1412, 12.8971], [-7.1373, 14.5215, 13.9341], [-2.4507, 1.9733, 15.0405], [-3.5531, 7.3528, 14.3285], [-7.081, 6.8758, 10.2048], [-5.9287, 9.0908, 10.4899], [-4.7632, 6.2652, 11.4397], [-5.8603, 7.9017, 12.9668], [-4.7107, 4.9923, 13.9522], [-1.1641, 6.685, 15.0114], [-2.4005, 12.0906, 14.3176], [-5.8638, 11.5997, 10.195], [-4.7227, 13.8379, 10.4781], [-3.5517, 10.9999, 11.4273], [-4.6406, 12.6359, 12.9142], [-3.5442, 9.7583, 13.9658], [-13.0875, 16.2146, 15.0521], [-13.2268, 7.3304, 14.266], [-3.5245, 2.132, 10.1839], [-2.3837, 4.3729, 10.4712], [-1.2249, 1.5082, 11.4286], [-2.3407, 3.1299, 12.8694], [-2.4267, 14.4717, 13.929], [-10.8964, 6.6175, 15.0079], [-11.9173, 12.1513, 14.3098], [-2.3127, 6.8677, 10.194], [-1.1682, 9.1067, 10.4783], [-13.0707, 10.9822, 11.4364], [-1.0896, 7.8712, 12.8857], [-12.935, 9.6986, 13.9922], [-9.5085, 11.4556, 15.0405], [-10.734, 16.8347, 14.3153], [-1.1119, 11.599, 10.1816], [-11.8823, 4.3646, 10.4775], [-11.883, 15.7262, 11.4297], [-12.9769, 17.3428, 12.8916], [-11.8753, 14.5184, 13.9371], [-8.3438, 16.2072, 15.0609], [-8.2216, 7.1741, 14.4022], [-11.8367, 6.8622, 10.1894], [-10.6875, 9.0867, 10.5038], [-9.5225, 6.2479, 11.4735], [-10.7191, 7.8873, 12.9076], [-9.4604, 4.9984, 13.9423], [-5.8674, 6.6702, 15.1135], [-7.0813, 12.1435, 14.3239], [-7.0648, 13.1964, 11.7721], [-10.6778, 10.4019, 12.7369], [-4.7286, 3.72, 11.7503], [-9.5106, 15.16, 12.6864], [-3.5075, 8.4595, 11.7752], [-7.1169, 5.6662, 12.693], [-2.3013, 13.1867, 11.7528], [-5.8825, 10.4345, 12.6645], [-13.0689, 8.4486, 11.7389], [-4.7762, 15.1553, 12.6798], [-11.837, 13.1987, 11.754], [-2.3721, 5.6694, 12.6907], [-9.4805, 3.7099, 11.7559], [-1.1881, 10.415, 12.6913], [-8.2937, 8.447, 11.8325], [-11.9357, 5.6657, 12.7014], [3.2496, 4.1727, 15.1081]]}}}, {"form": 2, "energy, eV": {"r²SCAN": 0.31, "PBEsol": 0.34, "RPBE": 0.3}, "in r²SCAN": {"parts": [{"part": "Ti on Si's site", "site's depth under the top": 0.7}, {"part": "Si adatom", "height over the top": 0.21, "straight beneath": "no atom", "neighbours": {"Si": "1 at 2.41, 1 at 2.42, 2 at 2.78, 1 at 3.13", "Ti": "1 at 2.69, 1 at 2.83"}}], "the parts' distances from each other, from an antisite's lattice site": [2.79]}}, {"form": 3, "energy, eV": {"r²SCAN": 0.33, "PBEsol": 0.47, "RPBE": 0.39}, "in r²SCAN": {"parts": [{"part": "Si vacancy", "site's depth under the top": 0.7}, {"part": "Si adatom", "height over the top": -0.56, "straight beneath": "Si, 8.0 down", "neighbours": {"Si": "1 at 2.30, 1 at 2.38, 1 at 2.44, 1 at 2.47", "Ti": "1 at 2.65"}}, {"part": "Ti adatom", "height over the top": 0.14, "straight beneath": "no atom", "neighbours": {"Si": "1 at 2.44, 1 at 2.47, 1 at 2.50, 1 at 2.55, 1 at 2.59, 1 at 2.68", "Ti": "1 at 3.03"}}], "dumbbell": "Si and Si share Si's site, 2.30 Å apart.", "the parts' distances from each other": [2.04, 3.74, 4.64], "other atoms far off any site, with that distance": [["Si", 1.15]]}}, {"form": 4, "energy, eV": {"r²SCAN": 0.53, "PBEsol": 0.59, "RPBE": 0.53}, "in r²SCAN": {"parts": [{"part": "Ti on Si's site", "site's depth under the top": 0.7}, {"part": "Si adatom", "height over the top": -0.54, "straight beneath": "no atom", "neighbours": {"Si": "2 at 2.40, 1 at 2.43, 1 at 2.76", "Ti": "1 at 2.47, 1 at 2.54"}}], "dumbbell": "Si and Si share Si's site, 2.43 Å apart.", "the parts' distances from each other, from an antisite's lattice site": [2.23], "other atoms far off any site, with that distance": [["Si", 1.18], ["Ti", 0.62]]}}, {"form": 5, "energy, eV": {"r²SCAN": 0.67, "PBEsol": 0.62, "RPBE": 0.62}, "in r²SCAN": {"parts": [{"part": "Ti on Si's site", "site's depth under the top": 0.7}, {"part": "Si adatom", "height over the top": -0.02, "straight beneath": "no atom", "neighbours": {"Si": "1 at 2.41, 1 at 2.46, 1 at 2.54, 1 at 2.62", "Ti": "1 at 2.66, 1 at 2.68"}}], "the parts' distances from each other, from an antisite's lattice site": [2.8]}}, {"form": 6, "energy, eV": {"r²SCAN": 0.8, "PBEsol": 1.12, "RPBE": 0.88}, "in r²SCAN": {"parts": [{"part": "Ti on Si's site", "site's depth under the top": 1.1}, {"part": "Si adatom", "height over the top": -0.56, "straight beneath": "Si, 8.0 down", "neighbours": {"Si": "1 at 2.34, 2 at 2.41, 1 at 2.85", "Ti": "1 at 2.55, 1 at 2.66"}}], "the parts' distances from each other, from an antisite's lattice site": [1.72], "other atoms far off any site, with that distance": [["Si", 1.5], ["Ti", 1.08], ["Si", 0.96]]}}, {"form": 7, "energy, eV": {"r²SCAN": 0.82, "PBEsol": 0.87, "RPBE": 0.89}, "in r²SCAN": {"parts": [{"part": "Ti adatom", "height over the top": -0.15, "straight beneath": "no atom", "neighbours": {"Si": "1 at 2.57, 2 at 2.61, 1 at 2.80, 1 at 2.84, 1 at 2.97, 1 at 3.07", "Ti": "1 at 2.74"}, "moment": 0.98}], "dumbbell": "Ti and Si share Si's site, 2.62 Å apart.", "other atoms far off any site, with that distance": [["Si", 1.63]]}}, {"form": 8, "energy, eV": {"r²SCAN": 0.93, "PBEsol": 1.14, "RPBE": 0.88}, "in r²SCAN": {"parts": [{"part": "Ti adatom", "height over the top": 0.18, "straight beneath": "Si, 8.7 down", "neighbours": {"Si": "1 at 2.39, 2 at 2.45, 1 at 2.51, 1 at 2.59"}}], "other atoms far off any site, with that distance": [["Si", 1.65], ["Si", 0.69]]}}, {"form": 9, "energy, eV": {"r²SCAN": 0.93, "PBEsol": 1.22, "RPBE": 1.07}, "in r²SCAN": {"parts": [{"part": "Ti adatom", "height over the top": -0.89, "straight beneath": "Si, 2.7 down", "neighbours": {"Si": "1 at 2.43, 1 at 2.58, 1 at 2.60, 2 at 2.70, 1 at 2.77, 1 at 2.85", "Ti": "1 at 2.70"}}], "dumbbell": "Ti and Si share Si's site, 2.85 Å apart.", "other atoms far off any site, with that distance": [["Si", 1.62], ["Si", 1.62], ["Si", 1.57], ["Si", 1.51], ["Si", 0.7]]}}, {"form": 10, "energy, eV": {"r²SCAN": 0.99, "PBEsol": 1.32, "RPBE": 1.16}, "in r²SCAN": {"parts": [{"part": "Ti adatom", "height over the top": -0.94, "straight beneath": "Si, 2.7 down", "neighbours": {"Si": "1 at 2.44, 1 at 2.53, 1 at 2.56, 1 at 2.67, 1 at 2.70, 1 at 2.71, 1 at 2.74, 1 at 2.79", "Ti": "1 at 2.71, 1 at 3.13"}}], "dumbbell": "Ti and Si share Si's site, 2.70 Å apart.", "other atoms far off any site, with that distance": [["Si", 1.67], ["Si", 1.63], ["Si", 1.38], ["Si", 1.24], ["Si", 1.23], ["Si", 0.76]]}}, {"form": 11, "energy, eV": {"r²SCAN": 1.0, "PBEsol": 1.22, "RPBE": 1.1}, "in r²SCAN": {"parts": [{"part": "Ti adatom", "height over the top": -0.96, "straight beneath": "Si, 2.6 down", "neighbours": {"Si": "1 at 2.42, 1 at 2.55, 1 at 2.58, 3 at 2.65, 1 at 2.68", "Ti": "1 at 2.63"}}], "dumbbell": "Ti and Si share Si's site, 2.65 Å apart.", "other atoms far off any site, with that distance": [["Si", 1.67], ["Si", 1.6], ["Si", 1.48], ["Si", 1.3], ["Si", 0.6]]}}, {"form": 12, "energy, eV": {"r²SCAN": 1.08, "PBEsol": 1.2, "RPBE": 1.11}, "in r²SCAN": {"parts": [{"part": "Ti on Si's site", "site's depth under the top": 0.7}, {"part": "Si adatom", "height over the top": -0.58, "straight beneath": "Si, 8.0 down", "neighbours": {"Si": "1 at 2.35, 1 at 2.37, 1 at 2.42, 1 at 2.54", "Ti": "1 at 2.61, 1 at 2.80"}}], "dumbbell": "Si and Si share Si's site, 2.35 Å apart.", "the parts' distances from each other, from an antisite's lattice site": [2.07], "other atoms far off any site, with that distance": [["Si", 1.55], ["Si", 1.5], ["Ti", 1.27]]}}, {"form": 13, "energy, eV": {"r²SCAN": 1.08, "PBEsol": 1.09, "RPBE": 0.97}, "in r²SCAN": {"parts": [{"part": "Ti on Si's site", "site's depth under the top": 1.1}, {"part": "Si adatom", "height over the top": 0.1, "straight beneath": "Si, 4.7 down", "neighbours": {"Si": "1 at 2.48, 1 at 2.53, 1 at 2.55, 1 at 2.57", "Ti": "1 at 2.64, 1 at 2.76"}}], "the parts' distances from each other, from an antisite's lattice site": [2.72]}}, {"form": 14, "energy, eV": {"r²SCAN": 1.1, "PBEsol": 1.53, "RPBE": 1.22}, "in r²SCAN": {"parts": [{"part": "Ti adatom", "height over the top": -0.93, "straight beneath": "Si, 2.7 down", "neighbours": {"Si": "1 at 2.48, 2 at 2.61, 1 at 2.63, 1 at 2.67, 1 at 2.74, 1 at 2.97", "Ti": "1 at 2.89, 1 at 2.90"}}], "dumbbell": "Ti and Si share Si's site, 2.63 Å apart. Ti and Si share Si's site, 2.61 Å apart.", "other atoms far off any site, with that distance": [["Si", 1.81], ["Si", 1.7], ["Si", 1.61], ["Si", 1.52], ["Si", 1.01]]}}, {"form": 15, "energy, eV": {"r²SCAN": 1.11, "PBEsol": 1.39, "RPBE": 1.22}, "in r²SCAN": {"parts": [{"part": "Ti adatom", "height over the top": -0.94, "straight beneath": "Si, 2.6 down", "neighbours": {"Si": "1 at 2.44, 1 at 2.59, 1 at 2.66, 1 at 2.67, 2 at 2.78, 1 at 2.80", "Ti": "1 at 2.65"}}], "dumbbell": "Ti and Si share Si's site, 2.78 Å apart.", "other atoms far off any site, with that distance": [["Si", 1.72], ["Si", 1.5], ["Si", 1.22], ["Si", 1.08], ["Si", 0.63]]}}, {"form": 16, "energy, eV": {"r²SCAN": 1.13, "PBEsol": 1.46, "RPBE": 1.17}, "in r²SCAN": {"parts": [{"part": "Ti on Si's site", "site's depth under the top": 1.1}, {"part": "Si adatom", "height over the top": -0.57, "straight beneath": "Si, 8.0 down", "neighbours": {"Si": "1 at 2.33, 2 at 2.39, 1 at 2.46", "Ti": "1 at 2.54, 1 at 2.82, 1 at 2.94"}}], "the parts' distances from each other, from an antisite's lattice site": [1.78], "other atoms far off any site, with that distance": [["Si", 1.81], ["Si", 1.66], ["Ti", 1.12], ["Si", 0.77]]}}, {"form": 17, "energy, eV": {"r²SCAN": 1.21, "PBEsol": 1.42, "RPBE": 1.17}, "in r²SCAN": {"parts": [{"part": "Ti adatom", "height over the top": 0.0, "straight beneath": "Si, 8.6 down", "neighbours": {"Si": "1 at 2.43, 1 at 2.48, 1 at 2.50, 1 at 2.51, 1 at 2.54"}}], "dumbbell": "Ti and Si share Si's site, 2.43 Å apart.", "other atoms far off any site, with that distance": [["Si", 1.84], ["Si", 1.79], ["Si", 0.8]]}}, {"form": 18, "energy, eV": {"r²SCAN": 1.28, "PBEsol": 1.16, "RPBE": 1.13}, "in r²SCAN": {"parts": [{"part": "Ti on Si's site", "site's depth under the top": 1.1}, {"part": "Si adatom", "height over the top": 0.1, "straight beneath": "Si, 4.7 down", "neighbours": {"Ti": "1 at 2.53, 1 at 2.78", "Si": "1 at 2.55, 1 at 2.60, 1 at 2.64, 1 at 2.88, 1 at 3.02"}}], "the parts' distances from each other, from an antisite's lattice site": [2.37]}}, {"form": 19, "energy, eV": {"r²SCAN": 1.28, "PBEsol": 1.23, "RPBE": 1.16}, "in r²SCAN": {"parts": [{"part": "Ti on Si's site", "site's depth under the top": 1.1}, {"part": "Si adatom", "height over the top": 0.06, "straight beneath": "no atom", "neighbours": {"Si": "1 at 2.49, 1 at 2.74, 1 at 2.77, 1 at 2.79, 1 at 2.95", "Ti": "1 at 2.53, 1 at 2.68"}}], "the parts' distances from each other, from an antisite's lattice site": [2.2], "other atoms far off any site, with that distance": [["Si", 1.84]]}}, {"form": 20, "energy, eV": {"r²SCAN": 1.29, "PBEsol": 1.24, "RPBE": 1.17}, "in r²SCAN": {"parts": [{"part": "Ti on Si's site", "site's depth under the top": 0.7}, {"part": "Si adatom", "height over the top": -0.13, "straight beneath": "no atom", "neighbours": {"Si": "1 at 2.45, 1 at 2.48, 1 at 2.54, 1 at 2.77, 1 at 2.88", "Ti": "1 at 2.58, 1 at 2.62"}}], "the parts' distances from each other, from an antisite's lattice site": [2.77], "other atoms far off any site, with that distance": [["Si", 1.74]]}}, {"form": 21, "energy, eV": {"r²SCAN": 1.34, "PBEsol": 1.55, "RPBE": 1.24}, "in r²SCAN": {"parts": [{"part": "Si vacancy", "site's depth under the top": 0.7}, {"part": "Si adatom", "height over the top": 0.59, "straight beneath": "no atom", "neighbours": {"Si": "1 at 2.34, 1 at 2.39, 1 at 2.60", "Ti": "1 at 2.51, 1 at 2.87"}}, {"part": "Ti adatom", "height over the top": 0.02, "straight beneath": "Si, 8.6 down", "neighbours": {"Si": "1 at 2.38, 1 at 2.51, 2 at 2.56, 1 at 2.58", "Ti": "1 at 3.08"}}], "the parts' distances from each other": [4.42, 1.93, 2.51], "other atoms far off any site, with that distance": [["Si", 0.81]]}}, {"form": 22, "energy, eV": {"r²SCAN": 1.52, "PBEsol": 1.67, "RPBE": 1.51}, "in r²SCAN": {"parts": [{"part": "Ti adatom", "height over the top": -0.17, "straight beneath": "no atom", "neighbours": {"Si": "1 at 2.48, 1 at 2.54, 1 at 2.57, 1 at 2.62, 1 at 3.15", "Ti": "1 at 2.81"}}], "dumbbell": "Ti and Si share Si's site, 2.62 Å apart.", "other atoms far off any site, with that distance": [["Si", 1.62], ["Si", 1.0], ["Si", 0.62]]}}, {"form": 23, "energy, eV": {"r²SCAN": 1.55, "PBEsol": 1.79, "RPBE": 1.49}, "in r²SCAN": {"parts": [{"part": "Ti on Si's site", "site's depth under the top": 1.1}, {"part": "Si adatom", "height over the top": -0.41, "straight beneath": "no atom", "neighbours": {"Si": "1 at 2.34, 2 at 2.37", "Ti": "1 at 2.53, 1 at 2.81"}}], "the parts' distances from each other, from an antisite's lattice site": [1.99], "other atoms far off any site, with that distance": [["Ti", 0.79], ["Si", 0.65]]}}], "hops, with energies likewise": [{"hop": 1, "from form": 4, "to form": 2, "moves": ["Si goes 1.25 Å, from off the sites to Si's site", "Si goes 0.89 Å"], "saddle, eV": {"r²SCAN": 0.56, "PBEsol": 0.6, "RPBE": 0.55}}, {"hop": 2, "from form": 4, "to form": 5, "moves": ["Si goes 1.67 Å, from off the sites to Si's site", "Si goes 1.13 Å"], "saddle, eV": {"r²SCAN": 0.94, "PBEsol": 0.87, "RPBE": 0.83}}, {"hop": 3, "from form": 8, "to form": 1, "moves": ["Si goes 1.68 Å, from off the sites to Si's site"], "saddle, eV": {"r²SCAN": 0.93, "PBEsol": 1.11, "RPBE": 0.88}}, {"hop": 4, "from form": 7, "to form": 1, "moves": ["Ti goes 2.17 Å", "Si goes 1.72 Å, from off the sites to Si's site"], "saddle, eV": {"r²SCAN": 0.89, "PBEsol": 0.93, "RPBE": 0.94}}, {"hop": 5, "from form": 11, "to form": 10, "moves": ["Si goes 1.24 Å, from Si's site to off the sites"], "saddle, eV": {"r²SCAN": 1.12, "PBEsol": 1.36, "RPBE": 1.22}}, {"hop": 6, "from form": 6, "to form": 9, "moves": ["Si goes 1.56 Å, from Si's site to off the sites"], "saddle, eV": {"r²SCAN": 1.1, "PBEsol": 1.44, "RPBE": 1.19}, "r²SCAN Vineyard prefactor from form 1, THz": 10.0}, {"hop": 7, "from form": 14, "to form": 9, "moves": ["Si goes 1.14 Å, from off the sites to Si's site"], "saddle, eV": {"r²SCAN": 1.18, "PBEsol": 1.57, "RPBE": 1.3}}, {"hop": 8, "from form": 12, "to form": 15, "moves": ["Si goes 0.99 Å, from Si's site to off the sites"], "saddle, eV": {"r²SCAN": 1.18, "PBEsol": 1.37, "RPBE": 1.23}}, {"hop": 9, "from form": 7, "to form": 13, "moves": ["Ti goes 1.56 Å, from off the sites to Si's site", "Si goes 1.27 Å"], "saddle, eV": {"r²SCAN": 1.19, "PBEsol": 1.15, "RPBE": 1.08}}, {"hop": 10, "from form": 6, "to form": 11, "moves": ["Si goes 1.72 Å, from Si's site to off the sites"], "saddle, eV": {"r²SCAN": 1.17, "PBEsol": 1.41, "RPBE": 1.24}}, {"hop": 11, "from form": 6, "to form": 7, "moves": ["Ti goes 1.8 Å", "Si goes 1.39 Å, from off the sites to Si's site", "Si goes 1.09 Å, from off the sites to Si's site"], "saddle, eV": {"r²SCAN": 1.21, "PBEsol": 1.22, "RPBE": 1.13}}, {"hop": 12, "from form": 6, "to form": 16, "moves": ["Si goes 1.42 Å, from Si's site to off the sites"], "saddle, eV": {"r²SCAN": 1.24, "PBEsol": 1.55, "RPBE": 1.27}}, {"hop": 13, "from form": 7, "to form": 3, "moves": ["Ti goes 2.2 Å", "Si goes 2.08 Å, from Si's site to off the sites"], "saddle, eV": {"r²SCAN": 1.17, "PBEsol": 1.22, "RPBE": 1.21}}, {"hop": 14, "from form": 10, "to form": 15, "moves": ["Si goes 1.76 Å, from off the sites to Si's site"], "saddle, eV": {"r²SCAN": 1.24, "PBEsol": 1.55, "RPBE": 1.37}, "r²SCAN Vineyard prefactor from form 1, THz": 25.0}, {"hop": 15, "from form": 12, "to form": 9, "moves": ["Si goes 1.69 Å, from Si's site to off the sites"], "saddle, eV": {"r²SCAN": 1.27, "PBEsol": 1.43, "RPBE": 1.34}, "r²SCAN Vineyard prefactor from form 1, THz": 55.0}, {"hop": 16, "from form": 17, "to form": 1, "moves": ["Si goes 1.86 Å, from off the sites to Si's site", "Si goes 1.81 Å, from off the sites to Si's site"], "saddle, eV": {"r²SCAN": 1.3, "PBEsol": 1.52, "RPBE": 1.28}, "r²SCAN Vineyard prefactor from form 1, THz": 12.0}, {"hop": 17, "from form": 1, "to form": 18, "moves": ["Si goes 2.03 Å, from Si's site to off the sites", "Ti goes 1.73 Å, from off the sites to Si's site"], "saddle, eV": {"r²SCAN": 1.36, "PBEsol": 1.25, "RPBE": 1.21}}, {"hop": 18, "from form": 14, "to form": 16, "moves": ["Si goes 1.56 Å, from off the sites to Si's site"], "saddle, eV": {"r²SCAN": 1.35, "PBEsol": 1.69, "RPBE": 1.38}}, {"hop": 19, "from form": 12, "to form": 4, "moves": ["Si goes 1.69 Å, from off the sites to Si's site", "Ti goes 1.48 Å, from off the sites to Si's site"], "saddle, eV": {"r²SCAN": 1.37, "PBEsol": 1.4, "RPBE": 1.34}, "r²SCAN Vineyard prefactor from form 1, THz": 37.0}, {"hop": 20, "from form": 17, "to form": 21, "moves": ["Si goes 1.3 Å", "Si goes 1.18 Å, from off the sites to Si's site"], "saddle, eV": {"r²SCAN": 1.42, "PBEsol": 1.6, "RPBE": 1.32}, "r²SCAN Vineyard prefactor from form 1, THz": 18.0}, {"hop": 21, "from form": 18, "to form": 19, "moves": ["Si goes 1.65 Å, from Si's site to off the sites"], "saddle, eV": {"r²SCAN": 1.48, "PBEsol": 1.36, "RPBE": 1.33}}, {"hop": 22, "from form": 13, "to form": 8, "moves": ["Si goes 2.13 Å, from Si's site to Si's site", "Ti goes 2.12 Å, from Si's site to off the sites", "Si goes 1.57 Å"], "saddle, eV": {"r²SCAN": 1.46, "PBEsol": 1.61, "RPBE": 1.33}, "r²SCAN Vineyard prefactor from form 1, THz": 32.0}, {"hop": 23, "from form": 5, "to form": 20, "moves": ["Si goes 1.82 Å, from Si's site to off the sites"], "saddle, eV": {"r²SCAN": 1.52, "PBEsol": 1.39, "RPBE": 1.37}, "r²SCAN Vineyard prefactor from form 1, THz": 730.0}, {"hop": 24, "from form": 17, "to form": 20, "moves": ["Ti goes 1.51 Å, from off the sites to Si's site", "Si goes 1.03 Å"], "saddle, eV": {"r²SCAN": 1.56, "PBEsol": 1.52, "RPBE": 1.45}, "r²SCAN Vineyard prefactor from form 1, THz": 110.0}, {"hop": 25, "from form": 18, "to form": 23, "moves": ["Si goes 0.97 Å", "Ti goes 0.91 Å"], "saddle, eV": {"r²SCAN": 1.59, "PBEsol": 1.71, "RPBE": 1.5}}, {"hop": 26, "from form": 2, "to form": 22, "moves": ["Ti goes 2.19 Å, from Si's site to off the sites", "Si goes 1.06 Å"], "saddle, eV": {"r²SCAN": 1.59, "PBEsol": 1.77, "RPBE": 1.53}, "r²SCAN Vineyard prefactor from form 1, THz": 9.9}, {"hop": 27, "from form": 2, "to form": 21, "moves": ["Ti goes 1.82 Å, from Si's site to off the sites", "Si goes 1.64 Å"], "saddle, eV": {"r²SCAN": 1.6, "PBEsol": 1.67, "RPBE": 1.49}, "r²SCAN Vineyard prefactor from form 1, THz": 240.0}, {"hop": 28, "from form": 6, "to form": 23, "moves": ["Si goes 1.64 Å, from off the sites to Si's site"], "saddle, eV": {"r²SCAN": 1.59, "PBEsol": 1.86, "RPBE": 1.55}}, {"hop": 29, "from form": 1, "to form": 5, "moves": ["Si goes 2.81 Å, from Si's site to off the sites", "Ti goes 2.15 Å, from off the sites to Si's site"], "saddle, eV": {"r²SCAN": 1.58, "PBEsol": 1.72, "RPBE": 1.5}, "r²SCAN Vineyard prefactor from form 1, THz": 13.0}, {"hop": 30, "from form": 19, "to form": 16, "moves": ["Si goes 1.79 Å, from Si's site to off the sites", "Si goes 1.39 Å"], "saddle, eV": {"r²SCAN": 1.64, "PBEsol": 1.86, "RPBE": 1.59}, "r²SCAN Vineyard prefactor from form 1, THz": 49.0}, {"hop": 31, "from form": 3, "to form": 22, "moves": ["Si goes 1.84 Å", "Ti goes 1.83 Å"], "saddle, eV": {"r²SCAN": 1.65, "PBEsol": 1.71, "RPBE": 1.62}, "r²SCAN Vineyard prefactor from form 1, THz": 130.0}], "directions": {"along [-110]": {"the hops in one period of r²SCAN's route, each in some orientation and sense": [22, 3, 4, 9], "limiting hop": {"r²SCAN": 22, "PBEsol": 16, "RPBE": 22}, "migration barrier, eV": {"r²SCAN": 1.46, "PBEsol": 1.52, "RPBE": 1.33, "spread": "0.19 eV, or 13% of their mean size"}, "activation energy, with its formation, eV": {"r²SCAN": 2.17, "PBEsol": 2.3, "RPBE": 2.05, "spread": "0.25 eV, or 12% of their mean size"}, "rates": {"r²SCAN unstable mode, i THz": 1.1, "r²SCAN Vineyard prefactor from form 1, in the fixed cell, THz": 32.0, "prefactor in a method with another limiting hop or lowest form, from r²SCAN's vibrations of those, as used, THz": {"PBEsol": 12.0}, "log10 of the passages over one such saddle each way, per second, over the number of defects in the lowest form": {"100 °C": {"r²SCAN": -6.2, "PBEsol": -7.5, "RPBE": -4.5, "spread": 3.0}, "300 °C": {"r²SCAN": 0.7, "PBEsol": -0.3, "RPBE": 1.8, "spread": 2.1}, "400 °C": {"r²SCAN": 2.6, "PBEsol": 1.7, "RPBE": 3.5, "spread": 1.8}}}, "log10 of the defect's own diffusion coefficient at 300 °C, in cm²/s": {"r²SCAN": -13.8, "PBEsol": -15.0, "RPBE": -12.8}, "log10 of δD, in cm³/s": {"100 °C": {"r²SCAN": -39.3, "PBEsol": -41.4, "RPBE": -37.6, "spread": 3.8}, "300 °C": {"r²SCAN": -29.0, "PBEsol": -30.5, "RPBE": -27.9, "spread": 2.6}, "400 °C": {"r²SCAN": -26.1, "PBEsol": -27.4, "RPBE": -25.2, "spread": 2.2}}, "limiting saddle, in r²SCAN": {"moving atoms": [{"element": "Si", "off the straight line": 0.38, "neighbours": {"Si": "1 at 2.34, 1 at 2.38, 1 at 2.47, 1 at 2.72", "Ti": "1 at 2.60, 1 at 2.91"}, "Bader charge": -0.42}, {"element": "Ti", "off the straight line": 0.08, "neighbours": {"Si": "1 at 2.41, 1 at 2.52, 2 at 2.59, 1 at 2.78", "Ti": "1 at 2.80, 1 at 3.03"}, "Bader charge": 1.18, "moment": 0.5}, {"element": "Si", "off the straight line": 0.4, "neighbours": {"Si": "1 at 2.38, 1 at 2.41, 1 at 2.50", "Ti": "1 at 2.52, 1 at 2.82"}, "Bader charge": -0.19}], "structure": {"elements, in order": "Si32Ti16Si56Ti17", "positions": [[-8.228, 13.3697, 6.5], [-8.2946, 10.8668, 6.7788], [-10.6733, 12.7838, 7.7083], [-8.2493, 9.6498, 9.2886], [-5.8707, 3.8988, 6.5], [-7.0946, 15.6023, 6.7788], [-8.316, 3.3129, 7.7083], [-7.0493, 14.3853, 9.2886], [-4.6707, 8.6343, 6.5], [-4.7373, 6.1314, 6.7788], [-7.116, 8.0484, 7.7083], [-4.692, 4.9144, 9.2886], [-3.4707, 13.3697, 6.5], [-3.5373, 10.8668, 6.7788], [-5.916, 12.7838, 7.7083], [-3.492, 9.6498, 9.2886], [-1.1133, 3.8988, 6.5], [-1.1799, 1.3959, 6.7788], [-3.5586, 3.3129, 7.7083], [-2.292, 14.3853, 9.2886], [-12.9854, 13.3697, 6.5], [-13.052, 10.8668, 6.7788], [-2.3586, 8.0484, 7.7083], [-13.0067, 9.6498, 9.2886], [-10.628, 3.8988, 6.5], [-11.852, 15.6023, 6.7788], [-1.1586, 12.7838, 7.7083], [-11.8067, 14.3853, 9.2886], [-9.428, 8.6343, 6.5], [-9.4946, 6.1314, 6.7788], [-11.8733, 8.0484, 7.7083], [-9.4493, 4.9144, 9.2886], [-10.6507, 10.2583, 8.0337], [-8.272, 12.1753, 8.9632], [-9.4507, 14.9938, 8.0337], [-5.9147, 2.7044, 8.9632], [-7.0934, 5.5229, 8.0337], [-4.7147, 7.4399, 8.9632], [-5.8934, 10.2583, 8.0337], [-3.5147, 12.1753, 8.9632], [-4.6934, 14.9938, 8.0337], [-1.1573, 2.7044, 8.9632], [-2.336, 5.5229, 8.0337], [-13.0294, 12.1753, 8.9632], [-1.136, 10.2583, 8.0337], [-11.8294, 16.9108, 8.9632], [-11.8507, 5.5229, 8.0337], [-9.472, 7.4399, 8.9632], [-10.6254, 11.6223, 10.1973], [-9.4818, 13.8569, 10.4711], [-8.3072, 10.932, 11.564], [-9.4945, 12.6414, 12.8193], [-4.7422, 11.4427, 15.0507], [-4.8219, 2.5629, 14.3151], [-9.4326, 16.3435, 10.1838], [-7.1309, 4.3502, 10.4517], [-7.1197, 15.6942, 11.427], [-7.058, 3.0908, 12.8907], [-7.148, 14.419, 13.9781], [-2.4237, 1.9743, 15.032], [-3.5943, 7.3721, 14.2941], [-7.0754, 6.8638, 10.2008], [-5.9225, 9.089, 10.4837], [-4.7541, 6.2382, 11.4324], [-5.8733, 7.8352, 12.9299], [-4.6472, 4.9278, 13.9475], [-1.3095, 6.7446, 15.0153], [-2.41, 12.1029, 14.3223], [-5.884, 11.5922, 10.1941], [-4.7285, 13.827, 10.4804], [-3.5549, 10.9905, 11.427], [-4.6684, 12.5927, 12.8847], [-3.5249, 9.7454, 13.9467], [-13.1107, 16.2793, 15.0645], [-13.1344, 7.3025, 14.3315], [-3.5053, 2.1185, 10.1886], [-2.3742, 4.3689, 10.4703], [-1.1944, 1.5239, 11.4353], [-2.3195, 3.1382, 12.891], [-2.3436, 14.4902, 13.9458], [-10.6703, 6.8988, 15.0224], [-12.0762, 12.2839, 14.4347], [-2.3165, 6.8696, 10.1905], [-1.1801, 9.1161, 10.4763], [-13.1085, 10.9972, 11.429], [-1.1528, 7.8913, 12.8472], [-13.1314, 9.7005, 14.0067], [-9.4662, 11.7701, 14.9874], [-10.7186, 16.8808, 14.3474], [-1.111, 11.6125, 10.183], [-11.8784, 4.3812, 10.4919], [-11.8899, 15.7468, 11.423], [-12.9739, 17.3767, 12.905], [-11.9048, 14.5853, 13.9746], [-8.3222, 16.1699, 15.0539], [-8.0164, 7.1333, 14.2873], [-11.8161, 6.8776, 10.1983], [-10.6656, 9.1198, 10.5054], [-9.4703, 6.2608, 11.4582], [-10.6004, 7.9551, 12.873], [-9.4271, 5.068, 13.9785], [-5.7982, 6.5883, 15.1065], [-7.0997, 12.0213, 14.3129], [-11.2598, 10.3103, 15.5413], [-7.0931, 13.1659, 11.7782], [-10.8289, 10.4823, 12.7588], [-4.7243, 3.6924, 11.7383], [-9.5234, 15.1664, 12.699], [-3.5408, 8.4593, 11.7405], [-7.0571, 5.5711, 12.6434], [-2.313, 13.1926, 11.7598], [-5.9063, 10.378, 12.6859], [-13.03, 8.465, 11.7776], [-4.737, 15.13, 12.6942], [-11.856, 13.2073, 11.7886], [-2.3949, 5.6758, 12.6747], [-9.4627, 3.7212, 11.7812], [-1.1924, 10.4368, 12.6901], [-8.2274, 8.4348, 11.8692], [-11.8687, 5.7093, 12.7184], [-9.1789, 9.2145, 14.6361]]}}}, "across [-110]": {"the hops in one period of r²SCAN's route, each in some orientation and sense": [24, 23, 2, 19, 15, 6, 11, 4, 16], "limiting hop": {"r²SCAN": 24, "PBEsol": 16, "RPBE": 24}, "migration barrier, eV": {"r²SCAN": 1.56, "PBEsol": 1.52, "RPBE": 1.45, "spread": "0.11 eV, or 7% of their mean size"}, "activation energy, with its formation, eV": {"r²SCAN": 2.27, "PBEsol": 2.3, "RPBE": 2.16, "spread": "0.14 eV, or 6% of their mean size"}, "rates": {"r²SCAN unstable mode, i THz": 2.8, "r²SCAN Vineyard prefactor from form 1, in the fixed cell, THz": 110.0, "prefactor in a method with another limiting hop or lowest form, from r²SCAN's vibrations of those, as used, THz": {"PBEsol": 12.0}, "log10 of the passages over one such saddle each way, per second, over the number of defects in the lowest form": {"100 °C": {"r²SCAN": -7.0, "PBEsol": -7.5, "RPBE": -5.5, "spread": 2.0}, "300 °C": {"r²SCAN": 0.4, "PBEsol": -0.3, "RPBE": 1.3, "spread": 1.6}, "400 °C": {"r²SCAN": 2.4, "PBEsol": 1.7, "RPBE": 3.2, "spread": 1.5}}}, "log10 of the defect's own diffusion coefficient at 300 °C, in cm²/s": {"r²SCAN": -14.2, "PBEsol": -15.1, "RPBE": -13.5}, "log10 of δD, in cm³/s": {"100 °C": {"r²SCAN": -40.0, "PBEsol": -41.3, "RPBE": -38.5, "spread": 2.8}, "300 °C": {"r²SCAN": -29.3, "PBEsol": -30.6, "RPBE": -28.5, "spread": 2.1}, "400 °C": {"r²SCAN": -26.4, "PBEsol": -27.5, "RPBE": -25.8, "spread": 1.7}}, "limiting saddle, in r²SCAN": {"moving atoms": [{"element": "Ti", "off the straight line": 0.13, "neighbours": {"Si": "2 at 2.50, 1 at 2.55, 1 at 2.65, 1 at 2.89, 1 at 2.99", "Ti": "1 at 2.94"}, "Bader charge": 1.2}, {"element": "Si", "off the straight line": 0.15, "neighbours": {"Si": "2 at 2.38, 1 at 2.50", "Ti": "1 at 2.50, 1 at 2.53"}, "Bader charge": -0.43}], "structure": {"elements, in order": "Si32Ti16Si56Ti17", "positions": [[-8.228, 13.3697, 6.5], [-8.2946, 10.8668, 6.7788], [-10.6733, 12.7838, 7.7083], [-8.2493, 9.6498, 9.2886], [-5.8707, 3.8988, 6.5], [-7.0946, 15.6023, 6.7788], [-8.316, 3.3129, 7.7083], [-7.0493, 14.3853, 9.2886], [-4.6707, 8.6343, 6.5], [-4.7373, 6.1314, 6.7788], [-7.116, 8.0484, 7.7083], [-4.692, 4.9144, 9.2886], [-3.4707, 13.3697, 6.5], [-3.5373, 10.8668, 6.7788], [-5.916, 12.7838, 7.7083], [-3.492, 9.6498, 9.2886], [-1.1133, 3.8988, 6.5], [-1.1799, 1.3959, 6.7788], [-3.5586, 3.3129, 7.7083], [-2.292, 14.3853, 9.2886], [-12.9854, 13.3697, 6.5], [-13.052, 10.8668, 6.7788], [-2.3586, 8.0484, 7.7083], [-13.0067, 9.6498, 9.2886], [-10.628, 3.8988, 6.5], [-11.852, 15.6023, 6.7788], [-1.1586, 12.7838, 7.7083], [-11.8067, 14.3853, 9.2886], [-9.428, 8.6343, 6.5], [-9.4946, 6.1314, 6.7788], [-11.8733, 8.0484, 7.7083], [-9.4493, 4.9144, 9.2886], [-10.6507, 10.2583, 8.0337], [-8.272, 12.1753, 8.9632], [-9.4507, 14.9938, 8.0337], [-5.9147, 2.7044, 8.9632], [-7.0934, 5.5229, 8.0337], [-4.7147, 7.4399, 8.9632], [-5.8934, 10.2583, 8.0337], [-3.5147, 12.1753, 8.9632], [-4.6934, 14.9938, 8.0337], [-1.1573, 2.7044, 8.9632], [-2.336, 5.5229, 8.0337], [-13.0294, 12.1753, 8.9632], [-1.136, 10.2583, 8.0337], [-11.8294, 16.9108, 8.9632], [-11.8507, 5.5229, 8.0337], [-9.472, 7.4399, 8.9632], [-10.6147, 11.5991, 10.1842], [-9.4708, 13.8342, 10.4703], [-8.3152, 10.9887, 11.4288], [-9.4088, 12.606, 12.8958], [-8.2987, 9.7928, 14.0151], [-4.8051, 11.4946, 15.0793], [-9.4343, 16.3451, 10.1867], [-7.1206, 4.3565, 10.4886], [-7.0836, 15.7378, 11.4789], [-7.1462, 3.1045, 12.8814], [-7.0925, 14.6583, 13.9603], [-2.3959, 1.9837, 14.994], [-3.3896, 7.4113, 14.3384], [-7.0553, 6.8778, 10.2037], [-5.9185, 9.1177, 10.4893], [-4.7011, 6.264, 11.4093], [-5.862, 7.8771, 12.8102], [-3.194, 4.3137, 14.5879], [-1.1373, 6.6639, 15.1089], [-2.4768, 12.1028, 14.3342], [-5.8799, 11.6211, 10.1951], [-4.721, 13.8721, 10.5141], [-3.5882, 10.9889, 11.4256], [-4.6737, 12.6153, 12.8996], [-3.631, 9.7647, 13.9624], [-13.1665, 16.1529, 15.0433], [-13.0978, 7.3257, 14.3407], [-3.5323, 2.1772, 10.2184], [-2.3471, 4.38, 10.4605], [-1.1345, 1.4685, 11.3958], [-2.2428, 3.1095, 12.762], [-2.2343, 14.4556, 13.9481], [-10.732, 6.7161, 14.9785], [-11.8722, 12.092, 14.3203], [-2.2997, 6.8834, 10.1826], [-1.1549, 9.1098, 10.484], [-13.0498, 10.9968, 11.4207], [-1.0735, 7.8855, 12.9266], [-12.9793, 9.7545, 13.9185], [-9.5143, 11.5204, 15.0704], [-10.8817, 16.7262, 14.2864], [-1.1218, 11.6033, 10.1852], [-11.8872, 4.3668, 10.4763], [-11.9099, 15.7181, 11.4167], [-13.0424, 17.3309, 12.8761], [-11.9601, 14.4616, 13.926], [-8.6721, 16.0544, 15.0259], [-8.3927, 7.4258, 14.4389], [-11.8115, 6.8662, 10.1878], [-10.678, 9.1079, 10.4797], [-9.5274, 6.2506, 11.4394], [-10.6238, 7.8784, 12.8694], [-9.4208, 4.898, 14.1199], [-5.036, 5.7032, 14.0184], [-7.1941, 12.19, 14.3244], [-7.3455, 5.3885, 15.3306], [-7.0719, 13.2028, 11.7929], [-10.6794, 10.4093, 12.6996], [-4.7031, 3.7952, 11.9617], [-9.5733, 15.1188, 12.6686], [-3.4971, 8.4633, 11.7806], [-7.2225, 5.6786, 12.6942], [-2.3378, 13.179, 11.7536], [-5.9694, 10.425, 12.718], [-13.0233, 8.4486, 11.7435], [-4.742, 15.1712, 12.771], [-11.8101, 13.1858, 11.7554], [-2.3066, 5.6763, 12.6471], [-9.4863, 3.7107, 11.7953], [-1.2316, 10.4141, 12.6902], [-8.261, 8.4463, 11.8124], [-11.874, 5.6604, 12.6935], [-5.4172, 3.1844, 14.7475]]}}}}, "in a cell of 90 sites, which isn't used": {"effective formation energy, eV": {"r²SCAN": 0.74, "PBEsol": 0.8, "RPBE": 0.74}, "migration barrier, eV": {"along [-110]": {"r²SCAN": 1.5, "PBEsol": 1.61, "RPBE": 1.37}, "across [-110]": {"r²SCAN": 1.64, "PBEsol": 1.7, "RPBE": 1.57}}}, "for reference, copper's adatom on (111), calculated alike": {"migration barrier, eV": {"r²SCAN": 0.05, "PBEsol": 0.05, "RPBE": 0.05}, "activation energy, with its formation, eV": {"r²SCAN": 0.94, "PBEsol": 0.99, "RPBE": 0.75}}, "doubts": ["Some of these results are doubtful; see the notes after them."], "notes_on_the_results": {"doubts": ["The potential's search left paths untried or unsettled that might be lower.", "The search found other magnetic states, lower by up to 0.09 eV in r²SCAN. Their energies are used, but their structures weren't relaxed again. r²SCAN tends to overstate metals' magnetism."]}, "run_times": ["r²SCAN relaxation of the crystal, and its stresses in each functional, in the DFT code (6 atoms): 114 s on 16 vCPUs (AMD EPYC).", "r²SCAN relaxation of the clean face in the DFT code (15 atoms): 11 s on 16 vCPUs (AMD EPYC).", "r²SCAN relaxation, 12 runs (90 to 91 atoms): 44 to 336 s each on 16 vCPUs (AMD EPYC, Intel Xeon).", "r²SCAN single point, with a search for lower electronic states, in the DFT code (90 atoms): 341 s on 16 vCPUs (AMD EPYC).", "PBEsol single point, with a search for lower electronic states, in the DFT code (90 atoms): 141 s on 16 vCPUs (Intel Xeon).", "RPBE single point, with a search for lower electronic states, in the DFT code (90 atoms): 171 s on 16 vCPUs (Intel Xeon).", "r²SCAN vibrations in the DFT code (90 atoms): 1,108 s on 16 vCPUs (AMD EPYC).", "search for forms and paths on a learned potential, 2 runs (91 to 121 atoms): 5,200 to 7,168 s each on 16 vCPUs (AMD EPYC).", "r²SCAN single points on proposed structures in the DFT code, 10 runs (91 atoms): 75 to 675 s each on 16 vCPUs (AMD EPYC, Intel Xeon).", "r²SCAN climbing-image elastic band in the DFT code, 7 runs (91 atoms): 322 to 1,415 s each on 16 vCPUs (AMD EPYC, Intel Xeon).", "r²SCAN climbing-image elastic band in the DFT code, 58 runs (91 to 121 atoms): 18 to 59 s each on one H100.", "r²SCAN relaxation, 32 runs (91 to 121 atoms): 9 to 23 s each on one H100.", "r²SCAN single point, with a search for lower electronic states, in the DFT code, 86 runs (91 to 121 atoms): 19 to 50 s each on one H100.", "PBEsol single point, with a search for lower electronic states, in the DFT code, 86 runs (91 to 121 atoms): 14 to 32 s each on one H100.", "RPBE single point, with a search for lower electronic states, in the DFT code, 86 runs (91 to 121 atoms): 14 to 31 s each on one H100.", "r²SCAN vibrations, for some of the atoms, in the DFT code, 41 runs (91 to 121 atoms): 67 to 118 s each on one H100.", "r²SCAN vibrations in the DFT code (120 atoms): 70 s on one H100.", "r²SCAN single points on proposed structures in the DFT code, 15 runs (121 atoms): 10 to 25 s each on one H100.", "search for forms and paths on a learned potential, 2 runs (121 atoms): 3,215 to 4,964 s each on 32 vCPUs (AMD EPYC, Intel Xeon)."]}